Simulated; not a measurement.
{"material": "amorphous Zn₇₆Sn₁₈Ga₆ oxide", "family": "amorphous oxide semiconductors", "design": {"base": "Zn", "second": "Ga", "second_percent": 6, "third": "Sn", "third_percent": 18, "fourth": null, "fourth_percent": 0}, "nominal_atomic_percent": {"Ga": 2.71, "O": 54.75, "Sn": 8.14, "Zn": 34.39}, "method": "The learned potential PET-MAD-S 1.6 cooled 6 melts of about 100 atoms (starting temperature 2400 to 3500 K) at 53 to 78 K/ps, with its pressure corrected to DFT's, to 45% of their starting temperature, and then to 300 K in a few ps. r²SCAN+rVV10 then relaxed each glass's atoms and volume at 0 K. Springs kept the hot anions from pairing. So fast a quench leaves more disorder than a real glass has, and the composition may really crystallise or unmix. VASP then calculated the cells in r²SCAN+rVV10 at one k-point, without spin. A cell counts as relaxed if no force is over 0.15 eV/Å. A learned potential proposes how the ions follow a strain or a field, and directions in which it slides are pinned. That can leave one cell's modulus a fifth too high. The moduli are Voigt's averages, an upper bound. Neighbours are counted within 1.32 times the cation's usual distance to its three nearest anions, and their means are over the cations. The mean bond length averages each kind of bond's median. The formation energy is from the elements' crystals and molecules, whose runs had their own cutoff and k-meshes, with no correction. The electrons' responses are plain r²SCAN's. ε∞ is from our DFT code, by perturbation theory on a 3×3×3 mesh, with the cells as VASP had relaxed them. The ions' part of κ is VASP's, with Born charges from a finite field at one k-point. The spectrum is VASP's, of independent electrons on a 3×3×3 mesh, with the empty bands raised by HSE06's shift. Tauc's line is fitted where α is 30,000 to 200,000 per cm, and no gap is given where it ends well below the cells' lowest transitions. The index is at 633 nm, from our DFT code's ε∞, with that spectrum's dispersion.", "check_against_measurements": {"summary": "Against measurements on dense films and bulk glasses of oxides and oxynitrides, this method's mean error, and its root-mean-square error in a change, were: density 1% low and 5% (45 cases); Young's modulus 18% low and 21% (29 cases); index 1% high and 3% (34 cases); dielectric constant κ 3% low and 37% (76 cases); Tauc gap 13% low and 23% (31 cases, and 1 with no value). Over amorphous materials of all sorts, they were 1% high and 2% for 50 bond lengths, and 1% high and 13% for 53 coordination numbers. No formation energy or thermal conductivity was compared. Those cases had ε∞ from VASP's finite field at one k-point, so the index and κ with our DFT code's ε∞ haven't been compared with measurements.", "properties": {"density": {"bar": "met", "least_change_taken_as_resolved": "12%"}, "Young's modulus": {"bar": "missed, with an error in a change of 21% (23% among films), against a bar of 11% and 64% for predicting no change", "least_change_taken_as_resolved": "26%"}, "refractive index": {"bar": "missed, with an error in a change of 4.1% among films, against a bar of 3.5% and 19% for predicting no change", "least_change_taken_as_resolved": "7%"}, "dielectric constant κ": {"bar": "missed, with an error in a change of 37% (45% among films), against a bar of 15% and 90% for predicting no change", "least_change_taken_as_resolved": "57%"}, "mean bond length": {"bar": "missed, with an error in a change of 2.7% among films, against a bar of 2% and 22% for predicting no change", "least_change_taken_as_resolved": "4%"}, "mean coordination number": {"bar": "missed, with an error in a change of 13% (15% among films), against a bar of 10% and 69% for predicting no change", "least_change_taken_as_resolved": "17%"}}}, "density_g_per_cm3": {"mean": 5.84, "standard_error": 0.067, "cells": 6}, "youngs_modulus_gpa": {"mean": 98.827, "standard_error": 4.984, "cells": 6}, "refractive_index": {"mean": 2.124, "standard_error": 0.015, "cells": 4}, "static_dielectric_constant": {"mean": 13.39, "standard_error": 0.523, "cells": 4}, "mean_coordination": {"mean": 4.528, "standard_error": 0.051, "cells": 6}, "mean_bond_length_angstrom": {"mean": 1.999, "standard_error": 0.003, "cells": 6}, "formation_energy_ev_per_atom": {"mean": -1.629, "standard_error": 0.014, "cells": 6}, "reuss_lower_bound_on_youngs_modulus_gpa": 88.76, "neighbours": {"Ga": {"O": {"number": 4.75, "median_distance_angstrom": 1.905}}, "O": {"Ga": {"number": 0.232, "median_distance_angstrom": 1.905}, "Sn": {"number": 0.848, "median_distance_angstrom": 2.055}, "Zn": {"number": 2.662, "median_distance_angstrom": 1.989}}, "Sn": {"O": {"number": 5.673, "median_distance_angstrom": 2.055}}, "Zn": {"O": {"number": 4.238, "median_distance_angstrom": 1.989}}}, "notes_on_the_results": {"remarks": ["HSE06's highest filled and lowest empty levels at Γ, which may be a defect's, lie 2.46, 2.27, 2.12, 2.08 eV apart in the cells. It puts the six levels on each side of the gap 1.24 eV further apart, on average, than r²SCAN does.", "No Tauc gap is given, since the fitted line ends below the cells' lowest transitions.", "The cells' own indices are 2.095, 2.138, 2.103, 2.160, and those cells' mean density is 5.789 g/cm³."]}, "run_times": ["r²SCAN response to a field in our DFT code, 4 runs (97 to 102 atoms): 27 to 32 s each on one H100."]}